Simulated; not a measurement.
{"formula": "MnH3C7O3", "space_group": "P-1", "property": "refractive index and optical absorption", "method": {"name": "r²SCAN+rVV10 by independent particles, moved to HSE06's gap, without excitons, local fields, phonons or spin–orbit coupling", "program": "dft", "known_error": "In our tests on three crystals of molecules or rare-gas atoms the refractive index was 6 to 9% too high, partly because their relaxed cells are denser than the measured ones."}, "notes": ["The onsets rest on HSE06's gap, which is too narrow in such crystals, and leave out excitons, which lower a real edge and so take back much of that error, or reverse it. In our two tests, that gap lay 0.3 and 0.4 eV above the measured edge of absorption.", "Coordinates of k are in the reciprocal axes of the conventional cell.", "The remaining notes are on the crystal's structure and ground state.", "In a crystal of molecules, the gap in r²SCAN+rVV10 was typically 35 to 45% narrower than by G₀W₀ in our tests."], "values": {"refractive_index_at_long_wavelengths": 1.91, "electronic_permittivity": 3.64, "refractive_index_at_589_nm": 1.97, "refractive_index_at_589_nm_by_polarisation": {"at 47° from a": 1.9, "at 32° from b": 1.92, "at 38° from c": 2.09}, "birefringence_at_long_wavelengths": 0.147, "birefringence_at_589_nm": 0.194, "abbe_number": 19, "onset_of_direct_absorption_at_1_per_μm_eV": 3.87, "onset_above_band_gap_eV": 0.0, "onset_of_direct_absorption_at_10_per_μm_eV": 3.88, "direct_absorption_at_589_nm_per_μm": 0, "efficiency_of_an_ideal_solar_cell_0.5_μm_thick_by_direct_absorption_percent": 0.1}, "structure": {"cell": {"a": 6.597, "b": 6.837, "c": 8.13, "alpha": 74.3, "beta": 77.5, "gamma": 65.68}, "sites": [["Mn", "2i", 0.1694, 0.3657, 0.2203], ["H", "2i", 0.031, 0.0679, 0.1257], ["H", "2i", 0.2335, 0.7044, 0.637], ["H", "2i", 0.2655, 0.2878, 0.7358], ["C", "2i", 0.0114, 0.7605, 0.8817], ["C", "2i", 0.0492, 0.3919, 0.9766], ["C", "2i", 0.1552, 0.6368, 0.7567], ["C", "2i", 0.1692, 0.4163, 0.8063], ["C", "2i", 0.2116, 0.1896, 0.4228], ["C", "2i", 0.2458, 0.5574, 0.2784], ["C", "2i", 0.4442, 0.2121, 0.1338], ["O", "2i", 0.2375, 0.0705, 0.5549], ["O", "2i", 0.2918, 0.6802, 0.3214], ["O", "2i", 0.3823, 0.8887, 0.9281]], "relaxed_in": "r²SCAN+rVV10", "starting_structure": "a measured one from the Crystallography Open Database"}, "ground_state": {"method": "r²SCAN+rVV10", "program": "dft", "energy_above_hull_meV_per_atom": 383, "magnetic_order": "none"}, "notes_on_the_results": {"notes": ["Every transition is moved up by 1.16 eV, which makes the least direct gap 3.87 eV, as in HSE06. That is also its band gap.", "The transition across r²SCAN+rVV10's least direct gap, at the zone-boundary point k = (0, 0.5, 0.5), is weak: its Kane energy 2|p|²/m is 0.49 eV, as a mean over polarisations. The first transition at that point whose mean Kane energy is 1 eV or more lies 1.81 eV higher. But absorption is strong just above that gap, so the transition across the least direct gap doesn't describe the edge.", "Some polarisation reaches 1 per μm at 3.87 eV, and each has done so by 4.53 eV. But they don't all reach it at once until 5.35 eV.", "Up to 11 eV, the mean ε₂, smoothed by 0.1 eV, has 7 peaks, of which the lowest in energy and the most prominent are 2.7 at 4.0 eV, 8.6 at 6.8 eV, 2.6 at 8.0 eV and 3.8 at 8.7 eV.", "The remaining notes are on the crystal's structure and ground state.", "Its volume ends 6% smaller than in the measured structure from which it began. The calculation leaves out thermal and zero-point expansion."]}, "run_times": {"this_property": ["HSE06 single point with band energies (28 atoms, 32 k-points, bands at 1 k-point): 23 s on 16 vCPUs (Intel Xeon).", "r²SCAN+rVV10 single point with independent-particle optics (28 atoms, 60 k-points, 148 bands, k·p interpolation between the k-points): 29 s on 16 vCPUs (AMD EPYC).", "r²SCAN+rVV10 single point with independent-particle optics (28 atoms, 60 k-points, 1 k-point for the optics, 52 empty bands): 21 s on 16 vCPUs (AMD EPYC).", "Together these used 19 vCPU-minutes."]}}